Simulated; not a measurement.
{"film": "TaN", "face": "ε-TaN(10-11)", "precursor": "Ta((CH3)3CN)(N(CH3)2)3", "co_reactants": ["H2", "NH3"], "about": "A calculated cycle of thermal atomic layer deposition (ALD), in growth on one face of the film itself, so it says nothing of nucleation on another material. Its values are calculated, and use a measurement only where they say so. The precursor and the process may never have been tried, and volatility wasn't calculated. * marks an adsorbed species, (g) a gas and (s) a solid. Formulas show which atoms are joined, and no multiple bonds.", "caveat": "In rev-vdW-DF2's tests of this slab with Cl, CO and an adatom, a finer k-mesh than the energies' moved an energy of adsorption by up to 0.02 eV (0.7%), a wider cell (where the site was the same) by 0.006 eV (0.3%), and more held layers by 0.03 eV (1.1%), where the percentages are of those energies' mean size. Vibrations are taken on a rigid slab, so by the reduced mass the stretch of a bond to one of its N, other than H's, can be a quarter or more too low. The film is taken to be this form of the crystal, though it may grow in another, or be amorphous.", "series": ["Thermal ALD on ε-TaN(10-11) with H2 and then NH3, in which the metal's precursor changes", "Thermal ALD on ε-TaN(10-11) from Ta((CH3)3CN)(N(CH3)2)3, in which the co-reactant changes", "Thermal ALD from Ta((CH3)3CN)(N(CH3)2)3 and H2 and then NH3, in which the film or its face changes"], "conditions": "Ta((CH3)3CN)(N(CH3)2)3 at 10 Pa for 2 s, then H2 at 100 Pa for 10 s, then NH3 at 100 Pa for 10 s, each followed by 5 s in vacuum.", "method": {"slab": "The slab was cut from the crystal at rev-vdW-DF2's lattice (a = 5.210, c = 2.913 Å), and is 9.2 Å thick, with its lowest 58% of atoms held and N outermost. In rev-vdW-DF2 it had the lowest surface energy of 12 endings with the film's own formula, of 4 low-index faces that aren't polar, each in its smallest cell.", "dft": "Plane-wave PAW DFT in our DFT code. Each adsorbed fragment and each step was calculated alone on a slab about 11 to 14 Å wide. Learned potentials proposed poses and paths, and rev-vdW-DF2 gave the structures and the adsorbates' harmonic vibrations. r²SCAN+rVV10, optB88-vdW and RPBE are single points on those. optB88-vdW is close kin to rev-vdW-DF2, so their agreement shows little. RPBE has no dispersion, and can leave a molecule unbound on those structures, which acts as a false barrier to its landing, so its kinetics means little for bulky precursors.", "network": "The steps were listed by rule: the loss of each ligand, the scissions of small fragments, chosen transfers of H and of ligands, and the ways to volatile products. A step outside that list may be faster. A metal complex or silane that any of our cycles doses is taken only in the pose in which it lands, even where a step makes it on the face. Some have a form that is lower by 0.2 to about 2 eV, so such a step can be far too slow. A larger ligand breaks down only by the one or two routes that a rough search with the learned potential PET-MAD found easiest, and takes H in one order. That choice matters: for one Ru precursor, adding other cycles' carbon fragments cut the growth 7 to 600 times, and the precursor's own deposition thousands of times. On a nitride the metal can also take one NH3, or a fragment of it, which may have fewer H as ligands leave. It keeps that while its other ligands leave in one assumed order. The metal and its N then join a nitride as at a kink, bare or with one adsorbed O, or in the further run with one halogen, and nitrides can grow in every run. No N bridges two adsorbed metal atoms, and the slab's own N can be bonded to, but leaves only by way of the solid. An amine or a hydrazine gives the metal N only by breaking on the face. For crowding, species with only N, H and the metal count as a co-reactant's, whichever reactant brought their N.", "rates": "Harmonic transition-state theory, on the adsorbates' own modes less a saddle's lowest, with those under 50 cm⁻¹ raised to that, and ideal gases with their full entropy. There's no tunnelling, and equivalent paths count once. Diffusion and a molecule's landing in its adsorbed state are assumed to have no barrier. An atom joins or leaves a solid, with no barrier, as a bare adatom. On a flat face a lone one usually lies well above the solid, so the last ligand may leave more easily at a real step or island. A metal atom can also do so with one of the face's O, as at a kink, and in a further run with one halogen. Either can give etching, which may or may not be real. Where DFT's layers of a compound film's own elements, or of Al or Zn, gather into islands, atoms also pass straight between those and the solids, which can speed etching as well as growth, though a step's values are a lone adatom's. Other atoms first have to leave theirs.", "simulation": "Our own mean-field rate equations, with 15 sites a nm² and nothing fitted to measurements, ran from the clean face for up to 100 cycles. Residues can go on building up for thousands, so even a growth that isn't marked as still changing may later fall, or stop. By-products never return, one with a metal, Si or B but no C or H leaves no faster than its vapour pressure in that functional allows (where it isn't also a reactant, and the calculated solids and 100 Pa of O2 can make it up; RPBE's is often many powers of ten above the others', and can give false etching), and the face keeps its structure. In a cycle, residues stay on top and block the face, and a solid that their chemical potentials favour is only noted. The precursor was also run by itself, on the steps that all its cycles on this face share, and once more with its metal's carbides, nitrides, oxides and phosphides free to grow and one atomic layer of the film within reach. Any carbon of its own can also become graphite, with no barrier, in a third such run, and in no other. In those three its own O, and its N except on a nitride, are crowded as its other fragments are. No other solid has a surface of its own, so the model can miss the growth of an oxide that ends a real window. The cycles ended sooner only where they repeated exactly, or were very slow to integrate. Any others are marked as still changing if their deposit varied by over 5% plus 0.005 atoms a nm² in the last 30, unless they swing. A swing's mean can depend on the time steps. The metal and each calculated compound of the film's two elements can grow, with no barrier to nucleation or to mixing, though a bare metal atom reaches a compound only through its pure solid, and one atomic layer of the earlier film can react in each cycle, or in the whole of a reactant's run by itself. Many windows rest on that depth. Bare foreign adatoms that are under 1e-20 a site name no solid, unless the face also holds islands of them, or bare carbon chains.", "crowding": "A fragment's binding weakens as in DFT's layers of it, or of one with the same two or more atoms other than H, and steeply beyond the densest, which a small cell can make too sharp for a large ligand. Any other, and NH3, is raised by the layer's spreading pressure times its van der Waals footprint, and if it's volatile by at most its binding. Any attraction in DFT's layers is left out, unless single atoms gather into islands. A gas with a calculated vapour pressure counts as volatile above 1e-4 Pa, a sharp switch that can itself start or stop the growth. Only this cycle's own layers lend their curves, so another cycle on this face may crowd the same fragment differently. A molecule that may lie on top of the layer takes almost no room, so one that evaporates slowly can pile up past a layer. A metal complex's saddle is raised as its reactants are, and any other by the mean of its two sides. There are no hydrogen bonds between unlike species, so NH3 and H2O are hindered too much. In 5678 of our rev-vdW-DF2 calculations of a fragment or a saddle in a layer of another, made after this rule was chosen, the mean rise was 0.52 eV, and 0.80 eV by this rule, whose mean error was 0.50 eV (77% of the rises' mean size). 40% of those layers were of O, CO, Cl or F, and 75% on pure metals. A full layer can jam, since a step's products need their whole size in it, which can give a false lack of growth. Growth can be very sensitive to those sizes: making one residue 7% smaller cut one cycle's a hundredfold, and giving fragments that differ only in H their own sizes, in place of one, moved some onsets by over 200 K, in several functionals alike. The model also assumes that H crowds only H, that bare metal atoms crowd only each other, that a co-reactant's own O, N, halogen, Si, B, Al or Zn species crowd only each other (but for O beside a halide or oxide precursor), and that all the rest crowd each other. In DFT's layers those groups do crowd each other. The assumption stands in for a real layer's defects and for reactions on top of it, so the groups' amounts can add up to more than a real face holds. One further run has a single group. Where a layer was calculated in two cells, and its lone fragment binds more strongly in the wider one than in the narrower, that gain is left out, as is any smaller repulsion."}, "checks_against_measurements": ["This model missed our pass mark against published processes (70% of each outcome right, and temperatures within 50 K, better than guessing their median and 75% in order). So did an earlier version, whose cases guided its changes. It ran at its own doses, on flat faces, and is fitted to no case, but wasn't built blind to any. Growth counted, self-limited or not, at any temperature that the paper tried, unless one foreign solid stayed favoured. The figures are rev-vdW-DF2's. Its new cases are too few for a pass. Of 6 processes that grew the metal, it grew it in 3, but all of those are just old cases with one more dose. In 6 that grew an oxide or a nitride, it grew no metal, but nothing else either. For 7 precursors, its temperatures of decomposition were a mean 219 K from the published ones (42% of the absolute temperature; +162 K with its sign), or 120 K (23%; +40 K) if their carbon can become graphite, against 85 K for guessing their median. Many of the published ones are only upper bounds, and one is disputed. On the old cases, which are no test of the changes, it grew the metal in 19 of the 24 that did (RPBE in 4, and rev-vdW-DF2 in 2 if every adsorbate crowds every other), and wrongly in 3 of the 11 that didn't. It was off by 78 K (16%; +58 K) in 18 lowest reported temperatures of growth, against 47 K for guessing, and by 267 K (50%; +255 K) in 8 of decomposition, or 126 K (24%; +37 K) with graphite, against 86 K. Temperatures outside 50 to 650 °C count as those ends, and without graphite 9 of the 15 precursors didn't decompose below 650 °C. Most of the processes that grew the metal burn the ligands of Ru, Rh or Ir, and none confirms the model's growth from a chloride, or of a silicide or an aluminide.", "The model also missed our pass mark on published processes for Co, Cu, Ni, Pt, W and four nitrides, with no silicide or aluminide among them. They were listed beforehand, but the model was then changed after runs on closely related cycles, and a few weren't calculated. In rev-vdW-DF2 it grew the metal in 13 of 15 that did (7 if every adsorbate crowds every other, and 4 in RPBE), though two of those were only a Cu precursor's own decomposition. The count stayed at 13 until more of nitrogen's steps were added, which made it 14, but that came after these results had been seen, so the gain is no test. It grew the metal in just 2 of 12 more that had been set aside as poorer tests. It grew a conducting nitride in 2 of 10 that did, and only from 450 °C. Of 28 that gave an oxide, another nitride or nothing, it wrongly grew the conductor in 11 (4 with that crowding), and nothing in 14. With O₂ or O₃ as the only co-reactant, all 12 processes of Co, Cu, Ni and W really gave oxides, but it gave the metal in 7. It was off by a mean 122 K (23% of the absolute temperature; +89 K with its sign) in 11 lowest reported temperatures of growth, most of all on the nitrides, against 79 K for guessing their median. In 11 temperatures of decomposition, many only bounds and none on Cu or Ni, it was off by 264 K (51%; +264 K), or 135 K (26%; +84 K) with graphite, against 66 K. Those figures count as 650 °C the 2 that didn't grow below that, and the 7 that didn't decompose (1 with graphite).", "Against the tabulated enthalpies of 26 whole reactions of 12 precursors (halides, carbonyls and RuO₄), for each molecule of precursor, the mean absolute error was 1.57 eV (47% of the mean size) in rev-vdW-DF2, 1.59 (47%) in r²SCAN+rVV10, 1.94 (57%) in optB88-vdW and 1.76 (52%) in RPBE. Every one was too far uphill in every method, so the methods' spread doesn't show this error. VASP repeated three of them in all but RPBE, and was a further 0.05 to 0.36 eV uphill (2% to 13% of the error). In rev-vdW-DF2, 93 differences between them of over 0.3 eV (5.1 on average) were 15% off, and 95% had the right sign. So rev-vdW-DF2 missed our pass mark (0.5 eV and 15%). For 3 that burn two precursors' ligands, the mean absolute error was 5.53 eV (8.9% of the mean size) in rev-vdW-DF2, 4.46 (7.1%) in r²SCAN+rVV10, 5.67 (9.1%) in optB88-vdW and 4.88 (7.8%) in RPBE. So rev-vdW-DF2 missed our pass mark (the same).", "Against 15 barriers of small molecules on Ru, Rh, Ir and NiAl, derived from measurements (three are those of functionals that match molecular beams, one of them RPBE), the mean absolute error was 0.41 eV (46% of the mean size) in rev-vdW-DF2, 0.50 (55%) in r²SCAN+rVV10, 0.35 (39%) in optB88-vdW and 0.16 (18%) in RPBE. On average rev-vdW-DF2 put the 7 from the gas 0.56 eV (77%) too low, the 5 splittings on the surface 0.29 eV (31%) too low and the 3 recombinations 0.28 eV (22%) too high. In rev-vdW-DF2, 29 differences between them of over 0.2 eV (0.87 on average) were 58% off, and 86% had the right sign. So rev-vdW-DF2 missed our pass mark (0.2 eV and 25%, with differences under 50% off and 85% right in sign). RPBE met it. Trends between faces are barely tested. No measured case had a halogen, a precursor or a large ligand, or was on Mo or a silicide.", "Against 9 binding energies of H, O and small molecules on Ru, Rh and Ir, derived from measurements, the mean absolute error was 0.33 eV (29% of the mean size) in rev-vdW-DF2, 0.49 (43%) in r²SCAN+rVV10, 0.33 (29%) in optB88-vdW and 0.29 (25%) in RPBE. In rev-vdW-DF2, all of them were too strong. RPBE's error is mostly that of NH₃ and two alkanes, which it binds too weakly or not at all. In rev-vdW-DF2, 7 differences between them of over 0.2 eV (0.61 on average) were 25% off, and 100% had the right sign. So rev-vdW-DF2 missed our pass mark (0.2 eV and 25%, with differences under 50% off and 85% right in sign). Trends between faces are barely tested. No measured case had a halogen, a precursor or a large ligand, or was on Mo or a compound."], "this_network": {"fragments": 115, "steps": {"with a saddle": 213, "with no saddle on their lowest proposed path": 3, "with an estimated top": 4, "dropped, since a fragment of theirs falls apart by itself": 1, "left out for want of a value": 4}, "layers": 14, "left_out": ["Ta((CH3)3CNH)N* + H* → TaN* + (CH3)3CNH2*", "Ta((CH3)3CN)(N(CH3)2)3* + H* → Ta((CH3)3CN)(N(CH3)2)2* + HN(CH3)2*", "Ta((CH3)3CN)(NH)* → Ta((CH3)3CN)* + NH*", "Ta((CH3)3CN)N* → Ta((CH3)3CN)* + N*"]}, "how_steps_are_given": "Each functional's list is the reaction energy and the barrier (electronic, in eV), and log10 of the rate constant per second at 200, 300 and 400 °C. All are for the bare face, and count from reactants that lie apart, so crowding changes them. A rate is the constant times each reactant's coverage, and a landing's is for one site at its dose's pressure. The bonds and the prefactor are rev-vdW-DF2's, and the prefactor goes with the electronic barrier at 300 °C. The lists of fastest steps rank only scissions, chosen transfers and desorption, and not additions or most other reverse steps, which may be faster.", "cycle": {"simulation": "rev-vdW-DF2's at 375 °C", "outcome": "self-limited growth; a dose converts or removes nearly all of the main solid within reach, so the amounts may depend on that assumed depth", "its last cycle's balance for each Ta atom, to two figures, without traces but with side reactions, which an endless supply of gas can make huge": "Ta((CH3)3CN)(N(CH3)2)3(g) + 440 NH3(g) → 0.012 Ta4N5(s) + 0.17 Ta5N6(s) + 0.1 TaN(s) + CH3C(CH2)CH3(g) + 3.3 HCN(g) + 660 H2(g) + 220 N2(g) + 2.6 CH4(g)", "route": "One closed route along that cycle's net flows, for one unit of Ta5N6. Others run beside it, so its net reaction needn't be the balance. On balance this route takes up no H2.", "net": {"reaction": "5 Ta((CH3)3CN)(N(CH3)2)3(g) + NH3(g) → Ta5N6(s) + 5 CH3C(CH2)CH3(g) + 15 HCN(g) + 23/2 H2(g) + 15 CH4(g)", "electronic energy, and free energy at 200, 300 and 400 °C with each gas at 1 bar, in eV": {"rev-vdW-DF2": [16.86, -15.56, -21.24, -26.91], "r²SCAN+rVV10": [18.78, -13.63, -19.31, -24.99], "optB88-vdW": [16.32, -16.1, -21.77, -27.45], "RPBE": [11.38, -21.04, -26.72, -32.4]}, "agreement": "The functionals agree on the sign at 300 °C, where they differ by up to 7.41 eV, or 33% of its mean size."}, "doses": [{"dose": "Ta((CH3)3CN)(N(CH3)2)3", "sum": "5 Ta((CH3)3CN)(N(CH3)2)3(g) → 5 TaN(s) + 5 CH3C(CH2)CH3(g) + 15 HCN(g) + 65/2 H2(g) + 15 CH*", "steps": [{"step": "Ta((CH3)3CN)(N(CH3)2)3(g) → Ta((CH3)3CN)(N(CH3)2)3*", "times": "5", "rev-vdW-DF2": [-4.03, 0.0, 3.6, 3.6, 3.5], "r²SCAN+rVV10": [-4.59, 0.0, 3.6, 3.6, 3.5], "optB88-vdW": [-4.31, 0.0, 3.6, 3.6, 3.5], "RPBE": [-1.04, 0.0, 3.6, 2.1, 1.0]}, {"step": "Ta((CH3)3CN)(N(CH3)2)3* → Ta((CH3)3CN)(N(CH3)2)2* + N(CH3)2*", "times": "5", "rev-vdW-DF2": [-1.96, 0.05, 13.0, 13.0, 13.0], "r²SCAN+rVV10": [-2.07, 0.08, 12.7, 12.8, 12.9], "optB88-vdW": [-1.94, 0.04, 13.0, 13.1, 13.1], "RPBE": [-1.86, 0.0, 13.0, 13.1, 13.1], "bonds_at_the_saddle": "Ta–N 2.89 Å", "log10_prefactor": 13.5}, {"step": "N(CH3)2* → CH3NCH2* + H*", "times": "15", "rev-vdW-DF2": [-1.17, 0.94, 3.9, 5.5, 6.5], "r²SCAN+rVV10": [-1.27, 1.02, 3.2, 4.8, 6.0], "optB88-vdW": [-1.09, 1.0, 3.4, 5.0, 6.1], "RPBE": [-0.79, 1.09, 2.4, 4.2, 5.4], "bonds_at_the_saddle": "C–H 1.78 Å", "log10_prefactor": 13.7}, {"step": "CH3NCH2* → CH3NCH* + H*", "times": "15", "rev-vdW-DF2": [-0.72, 0.47, 8.9, 9.6, 10.1], "r²SCAN+rVV10": [-0.78, 0.53, 8.3, 9.1, 9.7], "optB88-vdW": [-0.72, 0.47, 8.9, 9.6, 10.1], "RPBE": [-0.63, 0.62, 7.4, 8.3, 9.0], "bonds_at_the_saddle": "C–H 1.70 Å", "log10_prefactor": 13.7}, {"step": "CH3NCH* → CH2NCH* + H*", "times": "15", "rev-vdW-DF2": [-0.49, 1.21, 0.9, 2.9, 4.3], "r²SCAN+rVV10": [-0.57, 1.21, 0.9, 2.9, 4.4], "optB88-vdW": [-0.49, 1.29, 0.0, 2.2, 3.7], "RPBE": [-0.3, 1.37, -0.8, 1.5, 3.1], "bonds_at_the_saddle": "C–H 1.44 Å", "log10_prefactor": 13.6}, {"step": "CH2NCH* → CH2NC* + H*", "times": "15", "rev-vdW-DF2": [0.2, 1.22, 1.4, 3.5, 5.0], "r²SCAN+rVV10": [0.31, 1.34, 0.2, 2.5, 4.1], "optB88-vdW": [0.18, 1.21, 1.6, 3.6, 5.1], "RPBE": [0.16, 1.15, 2.3, 4.2, 5.6], "bonds_at_the_saddle": "C–H 1.75 Å", "log10_prefactor": 14.3}, {"step": "CH2NC* → CN* + CH2*", "times": "15", "rev-vdW-DF2": [-0.87, 0.96, 3.8, 5.5, 6.7], "r²SCAN+rVV10": [-0.98, 0.91, 4.3, 5.9, 7.0], "optB88-vdW": [-0.86, 0.91, 4.3, 5.9, 7.1], "RPBE": [-0.82, 1.01, 3.3, 5.1, 6.3], "bonds_at_the_saddle": "N–C 2.11 Å", "log10_prefactor": 13.9}, {"step": "CH2* → CH* + H*", "times": "15", "rev-vdW-DF2": [-0.75, 0.37, 9.6, 10.2, 10.6], "r²SCAN+rVV10": [-0.84, 0.37, 9.6, 10.2, 10.6], "optB88-vdW": [-0.77, 0.36, 9.7, 10.3, 10.7], "RPBE": [-0.71, 0.38, 9.5, 10.1, 10.6], "bonds_at_the_saddle": "C–H 1.66 Å", "log10_prefactor": 13.5}, {"step": "CN* + H* → HCN*", "times": "15", "rev-vdW-DF2": [0.04, 1.09, 2.1, 4.1, 5.4], "r²SCAN+rVV10": [-0.03, 1.1, 1.9, 3.9, 5.3], "optB88-vdW": [0.06, 1.09, 2.1, 4.0, 5.4], "RPBE": [0.06, 1.11, 1.9, 3.9, 5.3], "bonds_at_the_saddle": "C–H 1.75 Å", "log10_prefactor": 13.6}, {"step": "HCN* → HCN(g)", "times": "15", "rev-vdW-DF2": [3.3, 3.3, -17.3, -11.3, -7.1], "r²SCAN+rVV10": [3.65, 3.65, -21.1, -14.4, -9.7], "optB88-vdW": [3.25, 3.25, -16.8, -10.9, -6.7], "RPBE": [2.44, 2.44, -8.3, -3.8, -0.7], "log10_prefactor": 17.7}, {"step": "2 H* → H2(g)", "times": "65/2", "note": "No minimum was found for H2*, whose pieces stand for it.", "rev-vdW-DF2": [1.92, 1.92, -4.5, -1.0, 1.4], "r²SCAN+rVV10": [2.09, 2.09, -6.3, -2.5, 0.2], "optB88-vdW": [1.9, 1.9, -4.3, -0.9, 1.6], "RPBE": [1.61, 1.61, -1.2, 1.7, 3.8], "log10_prefactor": 15.9}, {"step": "Ta((CH3)3CN)(N(CH3)2)2N* → Ta((CH3)3CN)(N(CH3)2)N* + N(CH3)2*", "times": "5", "rev-vdW-DF2": [-0.95, 0.3, 7.8, 8.4, 8.8], "r²SCAN+rVV10": [-1.02, 0.31, 7.6, 8.2, 8.6], "optB88-vdW": [-0.84, 0.39, 6.8, 7.6, 8.1], "RPBE": [-0.71, 0.84, 2.1, 3.6, 4.7], "bonds_at_the_saddle": "Ta–N 3.05 Å", "log10_prefactor": 11.0}, {"step": "Ta((CH3)3CN)(N(CH3)2)N* → Ta((CH3)3CN)N* + N(CH3)2*", "times": "5", "rev-vdW-DF2": [0.09, 0.97, 2.5, 4.2, 5.5], "r²SCAN+rVV10": [0.2, 1.06, 1.5, 3.4, 4.8], "optB88-vdW": [0.08, 0.93, 2.9, 4.6, 5.8], "RPBE": [0.0, 0.9, 3.2, 4.8, 6.0], "bonds_at_the_saddle": "Ta–N 2.85 Å", "log10_prefactor": 12.8}, {"step": "Ta((CH3)3CN)N* → TaN* + (CH3)3CN*", "times": "5", "note": "Its lowest proposed path only rose, with no saddle, so the barrier is a lower bound for that path.", "rev-vdW-DF2": [-0.11, 1.17, -0.3, 1.9, 3.4], "r²SCAN+rVV10": [-0.18, 1.31, -1.7, 0.7, 2.4], "optB88-vdW": [-0.24, 1.16, -0.1, 2.0, 3.5], "RPBE": [-0.03, 1.54, -4.2, -1.4, 0.6], "log10_prefactor": 12.2}, {"step": "(CH3)3CN* → CH3C(CH2)(CH3)N* + H*", "times": "5", "rev-vdW-DF2": [-0.48, 1.1, 1.6, 3.4, 4.7], "r²SCAN+rVV10": [-0.53, 1.16, 1.0, 3.0, 4.3], "optB88-vdW": [-0.47, 1.19, 0.6, 2.6, 4.0], "RPBE": [-0.33, 1.22, 0.3, 2.4, 3.8], "bonds_at_the_saddle": "C–H 1.50 Å", "log10_prefactor": 13.1}, {"step": "CH3C(CH2)(CH3)N* → CH3C(CH2)CH3* + N*", "times": "5", "rev-vdW-DF2": [-0.39, 0.71, 6.2, 7.5, 8.4], "r²SCAN+rVV10": [-0.48, 0.76, 5.6, 7.0, 8.0], "optB88-vdW": [-0.35, 0.66, 6.7, 7.9, 8.7], "RPBE": [-0.23, 0.6, 7.3, 8.4, 9.2], "bonds_at_the_saddle": "C–N 2.24 Å", "log10_prefactor": 13.7}, {"step": "Ta((CH3)3CN)(N(CH3)2)2* + N* → Ta((CH3)3CN)(N(CH3)2)2N*", "times": "5", "note": "Its lowest proposed path had no saddle. Any further barrier is the height of a pose on that path over the lowest one.", "rev-vdW-DF2": [0.24, 0.81, 3.6, 5.3, 6.4], "r²SCAN+rVV10": [0.32, 0.91, 2.5, 4.4, 5.6], "optB88-vdW": [0.27, 0.86, 3.1, 4.8, 6.0], "RPBE": [-0.07, 0.94, 2.3, 4.2, 5.5], "log10_prefactor": 12.4}, {"step": "CH3C(CH2)CH3* → CH3C(CH2)CH3(g)", "times": "5", "rev-vdW-DF2": [1.93, 1.93, -2.0, 1.5, 3.9], "r²SCAN+rVV10": [2.23, 2.23, -5.2, -1.2, 1.7], "optB88-vdW": [1.9, 1.9, -1.7, 1.7, 4.1], "RPBE": [0.57, 0.57, 12.5, 13.1, 13.1], "log10_prefactor": 18.4}, {"step": "TaN* → TaN(s), as at a kink, with no saddle by assumption", "times": "5", "reaction_energy_eV": {"rev-vdW-DF2": -1.39, "r²SCAN+rVV10": -1.53, "optB88-vdW": -1.29, "RPBE": -1.14}}]}, {"dose": "H2", "sum": "45/2 H2(g) + 15 CH* → 15 CH4(g)", "steps": [{"step": "H2(g) → 2 H*", "times": "45/2", "note": "No minimum was found for H2*, whose pieces stand for it.", "rev-vdW-DF2": [-1.92, 0.0, 5.8, 5.7, 5.7], "r²SCAN+rVV10": [-2.09, 0.0, 5.8, 5.7, 5.7], "optB88-vdW": [-1.9, 0.0, 5.8, 5.7, 5.7], "RPBE": [-1.61, 0.0, 5.8, 5.7, 5.7]}, {"step": "CH* + H* → CH2*", "times": "15", "rev-vdW-DF2": [0.75, 1.12, 1.4, 3.5, 4.9], "r²SCAN+rVV10": [0.84, 1.21, 0.4, 2.7, 4.2], "optB88-vdW": [0.77, 1.13, 1.2, 3.4, 4.8], "RPBE": [0.71, 1.09, 1.7, 3.7, 5.1], "bonds_at_the_saddle": "C–H 1.66 Å", "log10_prefactor": 13.3}, {"step": "CH2* + H* → CH3*", "times": "15", "rev-vdW-DF2": [0.65, 1.2, 0.2, 2.4, 4.0], "r²SCAN+rVV10": [0.64, 1.21, 0.0, 2.3, 3.9], "optB88-vdW": [0.59, 1.21, 0.1, 2.4, 4.0], "RPBE": [0.4, 1.12, 1.0, 3.1, 4.6], "bonds_at_the_saddle": "C–H 1.47 Å", "log10_prefactor": 13.0}, {"step": "CH3* + H* → CH4*", "times": "15", "rev-vdW-DF2": [0.82, 1.14, 0.9, 3.0, 4.5], "r²SCAN+rVV10": [0.89, 1.2, 0.2, 2.5, 4.0], "optB88-vdW": [0.85, 1.21, 0.1, 2.4, 4.0], "RPBE": [0.73, 1.13, 1.0, 3.1, 4.6], "bonds_at_the_saddle": "C–H 1.44 Å", "log10_prefactor": 13.0}, {"step": "CH4* → CH4(g)", "times": "15", "rev-vdW-DF2": [0.44, 0.44, 10.2, 10.8, 11.2], "r²SCAN+rVV10": [0.54, 0.54, 9.0, 9.9, 10.4], "optB88-vdW": [0.46, 0.46, 9.9, 10.6, 11.1], "RPBE": [0.02, 0.02, 13.0, 13.1, 13.1], "log10_prefactor": 14.6}]}, {"dose": "NH3", "sum": "5 TaN(s) + NH3(g) → Ta5N6(s) + 3/2 H2(g)", "steps": [{"step": "NH3(g) → NH3*", "rev-vdW-DF2": [-1.69, 0.0, 5.3, 5.2, 5.2], "r²SCAN+rVV10": [-1.84, 0.0, 5.3, 5.2, 5.2], "optB88-vdW": [-1.72, 0.0, 5.3, 5.2, 5.2], "RPBE": [-1.22, 0.0, 5.3, 5.2, 5.2]}, {"step": "NH3* → NH2* + H*", "rev-vdW-DF2": [-1.23, 0.82, 5.1, 6.3, 7.1], "r²SCAN+rVV10": [-1.3, 0.83, 4.9, 6.1, 7.0], "optB88-vdW": [-1.26, 0.85, 4.7, 6.0, 6.9], "RPBE": [-1.04, 0.94, 3.7, 5.2, 6.2], "bonds_at_the_saddle": "N–H 1.40 Å", "log10_prefactor": 13.4}, {"step": "NH2* → NH* + H*", "rev-vdW-DF2": [-0.64, 1.0, 4.3, 5.8, 6.9], "r²SCAN+rVV10": [-0.66, 1.03, 3.9, 5.5, 6.7], "optB88-vdW": [-0.66, 1.06, 3.6, 5.3, 6.5], "RPBE": [-0.55, 1.1, 3.2, 4.9, 6.2], "bonds_at_the_saddle": "N–H 1.44 Å", "log10_prefactor": 14.6}, {"step": "NH* → H* + N*", "rev-vdW-DF2": [-0.04, 1.58, -2.6, 0.1, 2.0], "r²SCAN+rVV10": [-0.03, 1.64, -3.1, -0.3, 1.6], "optB88-vdW": [-0.07, 1.62, -3.0, -0.2, 1.8], "RPBE": [-0.02, 1.62, -2.9, -0.2, 1.8], "bonds_at_the_saddle": "N–H 1.46 Å", "log10_prefactor": 14.1}, {"step": "5 TaN(s) + N* → Ta5N6(s)", "reaction_energy_eV": {"rev-vdW-DF2": 0.7, "r²SCAN+rVV10": 0.81, "optB88-vdW": 0.7, "RPBE": 0.83}}, {"step": "2 H* → H2(g)", "times": "3/2", "values": "as above"}]}]}, "competing_reactions": {"fastest_steps_of_each_reactant_and_ligand": {"Ta((CH3)3CN)(N(CH3)2)3*": [{"step": "Ta((CH3)3CN)(N(CH3)2)3* → Ta((CH3)3CN)(N(CH3)2)2* + N(CH3)2*", "values": "as above"}, {"step": "Ta((CH3)3CN)(N(CH3)2)3* → Ta((CH3)3CN)(CH3NCH2)(N(CH3)2)2* + H*", "rev-vdW-DF2": [-0.95, 0.29, 11.6, 11.9, 12.1], "r²SCAN+rVV10": [-1.01, 0.27, 11.9, 12.1, 12.3], "optB88-vdW": [-0.9, 0.38, 10.7, 11.2, 11.5], "RPBE": [-0.85, 0.37, 10.9, 11.3, 11.6], "bonds_at_the_saddle": "C–H 1.43 Å", "log10_prefactor": 14.5}, {"step": "Ta((CH3)3CN)(N(CH3)2)3* → Ta(CH3C(CH2)(CH3)N)(N(CH3)2)3* + H*", "rev-vdW-DF2": [-0.73, 0.43, 9.9, 10.4, 10.7], "r²SCAN+rVV10": [-0.82, 0.35, 10.7, 11.0, 11.2], "optB88-vdW": [-0.75, 0.52, 8.9, 9.5, 10.0], "RPBE": [-0.53, 0.68, 7.2, 8.1, 8.8], "bonds_at_the_saddle": "C–H 1.46 Å", "log10_prefactor": 14.1}, {"step": "Ta((CH3)3CN)(N(CH3)2)3* → Ta((CH3)3CN)(N(CH3)2)3(g)", "rev-vdW-DF2": [4.03, 4.03, -19.0, -11.8, -6.7], "r²SCAN+rVV10": [4.59, 4.59, -25.0, -16.7, -10.9], "optB88-vdW": [4.31, 4.31, -22.0, -14.2, -8.8], "RPBE": [1.04, 1.04, 12.8, 13.1, 13.1], "log10_prefactor": 23.7}], "NH3*": [{"step": "NH3* + N* → NH2* + NH*", "rev-vdW-DF2": [-1.19, 0.25, 10.9, 11.1, 11.2], "r²SCAN+rVV10": [-1.27, 0.26, 10.7, 11.0, 11.1], "optB88-vdW": [-1.19, 0.29, 10.4, 10.7, 10.9], "RPBE": [-1.02, 0.39, 9.4, 9.8, 10.2], "bonds_at_the_saddle": "N–H 1.34 Å, N–H 1.34 Å", "log10_prefactor": 13.2}, {"step": "NH3* + NH* → 2 NH2*", "rev-vdW-DF2": [-0.59, 0.72, 5.4, 6.5, 7.2], "r²SCAN+rVV10": [-0.64, 0.74, 5.2, 6.3, 7.1], "optB88-vdW": [-0.6, 0.77, 4.8, 6.0, 6.9], "RPBE": [-0.49, 0.88, 3.7, 5.1, 6.1], "bonds_at_the_saddle": "N–H 1.34 Å, H–N 1.35 Å", "log10_prefactor": 12.8}, {"step": "NH3* → NH2* + H*", "values": "as above"}, {"step": "NH3* → NH3(g)", "rev-vdW-DF2": [1.69, 1.69, -1.3, 1.6, 3.6], "r²SCAN+rVV10": [1.84, 1.84, -3.0, 0.2, 2.5], "optB88-vdW": [1.72, 1.72, -1.6, 1.3, 3.4], "RPBE": [1.22, 1.22, 3.7, 5.7, 7.1], "log10_prefactor": 16.4}], "(CH3)3CN*": [{"step": "(CH3)3CN* → CH3C(CH2)(CH3)N* + H*", "values": "as above"}], "N(CH3)2*": [{"step": "N(CH3)2* → CH3NCH2* + H*", "values": "as above"}, {"step": "N(CH3)2* + NH3* → HN(CH3)2* + NH2*", "rev-vdW-DF2": [-0.35, 1.1, 1.5, 3.3, 4.6], "r²SCAN+rVV10": [-0.37, 1.15, 0.9, 2.9, 4.2], "optB88-vdW": [-0.35, 1.12, 1.2, 3.1, 4.4], "RPBE": [-0.29, 1.18, 0.6, 2.6, 4.0], "bonds_at_the_saddle": "N–H 1.31 Å, N–H 1.30 Å", "log10_prefactor": 13.0}]}, "the_precursor_alone": {"about": "One dose and purge of the precursor on the clean face at 400 °C, in rev-vdW-DF2's simulation.", "gases_given_off_less_taken_up_per_nm2": {"H2(g)": 22, "HCN(g)": 9.3, "Ta((CH3)3CN)(N(CH3)2)3(g)": -3.1, "CH3C(CH2)CH3(g)": 3.0}, "left_on_each_nm2": {"CH2CC*": 2.7, "CH*": 1.5, "C2*": 0.14, "H*": 0.11}, "one_of_its_routes": "Ta((CH3)3CN)(N(CH3)2)3(g) → TaN(s) + CH3C(CH2)CH3(g) + CH2CC* + 3 HCN(g) + 7 H2(g)", "steps": [{"step": "Ta((CH3)3CN)(N(CH3)2)3(g) → Ta((CH3)3CN)(N(CH3)2)3*", "values": "as above"}, {"step": "Ta((CH3)3CN)(N(CH3)2)3* → Ta((CH3)3CN)(N(CH3)2)2* + N(CH3)2*", "values": "as above"}, {"step": "Ta((CH3)3CN)(N(CH3)2)2* → Ta((CH3)3CN)(N(CH3)2)* + N(CH3)2*", "rev-vdW-DF2": [-0.06, 0.95, 3.3, 5.1, 6.4], "r²SCAN+rVV10": [0.0, 1.08, 2.0, 4.0, 5.4], "optB88-vdW": [-0.08, 0.93, 3.6, 5.3, 6.5], "RPBE": [-0.22, 0.65, 6.6, 7.8, 8.7], "bonds_at_the_saddle": "Ta–N 3.23 Å", "log10_prefactor": 13.5}, {"step": "Ta((CH3)3CN)(N(CH3)2)* → Ta((CH3)3CN)* + N(CH3)2*", "note": "Its top isn't a converged saddle, but is held where a learned potential's was.", "rev-vdW-DF2": [0.38, 0.6, 7.0, 8.1, 8.8], "r²SCAN+rVV10": [0.4, 0.66, 6.4, 7.6, 8.4], "optB88-vdW": [0.39, 0.67, 6.2, 7.4, 8.3], "RPBE": [0.38, 0.56, 7.5, 8.5, 9.1], "log10_prefactor": 13.4}, {"step": "Ta((CH3)3CN)* → Ta(CH3C(CH2)(CH3)N)* + H*", "rev-vdW-DF2": [-0.99, 0.31, 10.5, 10.9, 11.1], "r²SCAN+rVV10": [-1.06, 0.31, 10.5, 10.9, 11.2], "optB88-vdW": [-0.91, 0.42, 9.3, 9.9, 10.3], "RPBE": [-0.78, 0.49, 8.6, 9.3, 9.8], "bonds_at_the_saddle": "C–H 1.43 Å", "log10_prefactor": 13.6}, {"step": "Ta(CH3C(CH2)(CH3)N)* → Ta* + CH3C(CH2)(CH3)N*", "rev-vdW-DF2": [0.75, 1.16, 0.9, 3.0, 4.4], "r²SCAN+rVV10": [0.86, 1.2, 0.4, 2.6, 4.1], "optB88-vdW": [0.7, 1.14, 1.1, 3.1, 4.6], "RPBE": [0.8, 1.38, -1.5, 1.0, 2.8], "bonds_at_the_saddle": "Ta–N 3.17 Å", "log10_prefactor": 13.2}, {"step": "CH3C(CH2)(CH3)N* → CH3C(CH2)CH3* + N*", "values": "as above"}, {"step": "CH3C(CH2)CH3* → CH3C(CH2)CH3(g)", "values": "as above"}, {"step": "N(CH3)2* → CH3NCH2* + H*", "times": "3", "values": "as above"}, {"step": "CH3NCH2* → CH3NCH* + H*", "times": "3", "values": "as above"}, {"step": "CH3NCH* → CH2NCH* + H*", "times": "3", "values": "as above"}, {"step": "CH2NCH* → CH2NC* + H*", "times": "3", "values": "as above"}, {"step": "CH2NC* → CN* + CH2*", "times": "3", "values": "as above"}, {"step": "CH2* → CH* + H*", "values": "as above"}, {"step": "CH2* + CH* → CH2CH*", "rev-vdW-DF2": [0.55, 1.72, -5.7, -2.4, -0.1], "r²SCAN+rVV10": [0.57, 1.85, -7.1, -3.6, -1.1], "optB88-vdW": [0.64, 1.67, -5.2, -2.0, 0.2], "RPBE": [0.74, 1.65, -4.9, -1.8, 0.4], "bonds_at_the_saddle": "C–C 2.55 Å", "log10_prefactor": 12.7}, {"step": "CH2CH* → C2H2* + H*", "rev-vdW-DF2": [-0.9, 0.38, 9.9, 10.6, 11.0], "r²SCAN+rVV10": [-0.91, 0.44, 9.3, 10.0, 10.6], "optB88-vdW": [-0.94, 0.33, 10.5, 11.0, 11.4], "RPBE": [-0.94, 0.32, 10.6, 11.1, 11.5], "bonds_at_the_saddle": "C–H 1.74 Å", "log10_prefactor": 13.9}, {"step": "C2H2* → CHC* + H*", "rev-vdW-DF2": [0.04, 1.29, 1.2, 3.3, 4.9], "r²SCAN+rVV10": [0.06, 1.4, 0.0, 2.4, 4.0], "optB88-vdW": [0.06, 1.29, 1.2, 3.3, 4.9], "RPBE": [0.17, 1.41, -0.1, 2.3, 4.0], "bonds_at_the_saddle": "C–H 1.88 Å", "log10_prefactor": 14.7}, {"step": "CHC* → C2* + H*", "rev-vdW-DF2": [-0.42, 0.94, 4.3, 5.9, 7.0], "r²SCAN+rVV10": [-0.46, 0.95, 4.2, 5.8, 6.9], "optB88-vdW": [-0.46, 0.91, 4.6, 6.1, 7.2], "RPBE": [-0.35, 0.98, 3.8, 5.5, 6.7], "bonds_at_the_saddle": "C–H 1.67 Å", "log10_prefactor": 14.1}, {"step": "CN* + H* → HCN*", "times": "3", "values": "as above"}, {"step": "HCN* → HCN(g)", "times": "3", "values": "as above"}, {"step": "C2* + CH2* → CH2CC*", "rev-vdW-DF2": [0.0, 1.45, -2.7, 0.1, 2.0], "r²SCAN+rVV10": [0.1, 1.51, -3.3, -0.5, 1.5], "optB88-vdW": [0.0, 1.4, -2.2, 0.5, 2.3], "RPBE": [-0.12, 1.35, -1.7, 0.9, 2.7], "bonds_at_the_saddle": "C–C 2.32 Å", "log10_prefactor": 12.8}, {"step": "2 H* → H2(g)", "times": "7", "values": "as above"}, {"step": "Ta* → Ta(s)", "reaction_energy_eV": {"rev-vdW-DF2": -1.59, "r²SCAN+rVV10": -1.78, "optB88-vdW": -1.56, "RPBE": -1.72}}, {"step": "4/5 Ta(s) + N* → 1/5 Ta4N5(s)", "times": "5/4", "reaction_energy_eV": {"rev-vdW-DF2": -0.67, "r²SCAN+rVV10": -0.7, "optB88-vdW": -0.65, "RPBE": -0.39}}, {"step": "1/3 Ta4N5(s) → 2/3 Ta2N(s) + N*", "times": "3/4", "reaction_energy_eV": {"rev-vdW-DF2": 0.13, "r²SCAN+rVV10": 0.13, "optB88-vdW": 0.16, "RPBE": -0.11}}, {"step": "Ta2N(s) + N* → 2 TaN(s)", "times": "1/2", "reaction_energy_eV": {"rev-vdW-DF2": -0.68, "r²SCAN+rVV10": -0.75, "optB88-vdW": -0.69, "RPBE": -0.36}}]}, "by_thermodynamics": {"about": "Each reactant's most favourable overall reaction by itself or with the film, whatever its rate, among the calculated solids and this network's gases, by rev-vdW-DF2's free energy at 300 °C.", "Ta((CH3)3CN)(N(CH3)2)3": {"reaction": "14 TaN(s) + Ta((CH3)3CN)(N(CH3)2)3(g) → 3 Ta5N6(s) + 13/4 C(s) + 27/4 CH4(g)", "electronic energy, and free energy at 200, 300 and 400 °C with each gas at 1 bar, in eV": {"rev-vdW-DF2": [-6.38, -10.65, -11.39, -12.12], "r²SCAN+rVV10": [-6.6, -10.87, -11.61, -12.34], "optB88-vdW": [-6.59, -10.86, -11.6, -12.33], "RPBE": [-5.68, -9.94, -10.69, -11.41]}, "agreement": "The functionals agree on the sign at 300 °C, where they differ by up to 0.92 eV, or 8% of its mean size."}, "H2": "none", "NH3": {"reaction": "5 TaN(s) + NH3(g) → Ta5N6(s) + 3/2 H2(g)", "electronic energy, and free energy at 200, 300 and 400 °C with each gas at 1 bar, in eV": {"rev-vdW-DF2": [-0.01, -0.57, -0.62, -0.67], "r²SCAN+rVV10": [0.12, -0.44, -0.49, -0.54], "optB88-vdW": [-0.15, -0.71, -0.76, -0.81], "RPBE": [0.42, -0.15, -0.19, -0.25]}, "agreement": "The functionals agree on the sign at 300 °C, where they differ by up to 0.57 eV, or 111% of its mean size."}}, "decomposition_in_the_gas": {"method": "Single points in Gaussian bases in our DFT code, on PBE0-D3(BJ) structures, for the single steps that a search with the learned potential OrbMol-v2 found likeliest. Saddles have transition-state theory's rates, and bonds that break without one a ceiling, from rejoining at every collision. The rates are for 10 Pa of the vapour in 100 Pa of N2, and are forward ones alone, so less is lost where the products rejoin. Surfaces, chains and routes of several steps aren't counted, and can be far faster. Against 5 measured rates of silanes' and aluminium alkyls' eliminations at high pressure, the rates were off by a mean factor of 18.1 in ωB97M-V, 19.8 in PBE0-D3(BJ) and 86.0 in r²SCAN-D4. As free-energy barriers, in ωB97M-V, 8 differences between them of over 0.2 eV (0.68 on average) were 29% off, and 100% had the right sign. So ωB97M-V missed our pass mark (tenfold, with differences under 50% off and 85% right in sign). No transition metal's rate was checked, nor the slowing at low pressure. These rates aren't in the simulation.", "Ta((CH3)3CN)(N(CH3)2)3": {"fastest_at_400_°C": "Ta((CH3)3CN)(N(CH3)2)3 → Ta((CH3)3CN)(CH3NCH2)(N(CH3)2) + HN(CH3)2", "log10 of a ceiling on the calculated channels' forward rate per second at 200, 300 and 400 °C": {"ωB97M-V": [-7.6, -3.8, -0.8], "PBE0-D3(BJ)": [-8.4, -4.2, -0.8], "r²SCAN-D4": [-7.3, -3.5, -0.3], "ωB97M(2)": [-7.4, -3.7, -0.9]}}, "H2": {"fastest_at_400_°C": "H2 → 2 H", "log10 of a ceiling on the calculated channels' forward rate per second at 200, 300 and 400 °C": {"ωB97M-V": [-39.8, -31.6, -25.8], "PBE0-D3(BJ)": [-38.0, -30.1, -24.5], "r²SCAN-D4": [-39.4, -31.3, -25.6], "ωB97M(2)": [-39.8, -31.6, -25.8], "CCSD(T)": [-40.2, -31.9, -26.1]}}, "NH3": {"fastest_at_400_°C": "NH3 → NH2 + H", "log10 of a ceiling on the calculated channels' forward rate per second at 200, 300 and 400 °C": {"ωB97M-V": [-38.2, -29.6, -23.6], "PBE0-D3(BJ)": [-36.8, -28.6, -22.7], "r²SCAN-D4": [-36.3, -28.1, -22.3], "ωB97M(2)": [-38.4, -29.8, -23.8], "CCSD(T)": [-37.9, -29.4, -23.5]}}}}, "simulated_growth": {"about": "Simulated every 25 °C. Growth is the metal's atoms a nm² in the last cycle, and counts from 0.15. It's unlimited, as in chemical vapour deposition, if it's over 30 or if a dose of the precursor by itself still deposits over a quarter as much after 200 to 1,900 s of it, on the shared steps, which lack any traps or routes that this cycle's add. That deposit may then still be changing, by tenfold or more. What one reactant deposits otherwise is named at about that share, and etching is a net loss of the metal. Such rates assume an endless supply of gas. Self-limited growth needn't be saturated, since the cycle may clear the residues that stop a reactant by itself. A window is where growth is self-limited, the metal's share of the deposit is within 9 at.% of the film's, the precursor doesn't go on depositing with its residues, and no foreign solid is named. One is named only if it's favoured at the end of every dose (in unlimited growth, of the precursor's), among the elements and the incomplete set of compounds, nearly all binary, that were calculated. The face also has to hold over one atom a nm² of each of its foreign elements, even if only in whole ligands, so a solid may be favoured within a window too. Of several, the one that gains most for each of its atoms is named, though another may be more stable. All four functionals put every checked deposition from a halide, a carbonyl or RuO4 too far uphill, by about half of its enthalpy's mean size, so a lack of growth, or etching, may be false even where they agree.", "doubt": "On a nitride the model has only some of the states through which a real cycle may run, and the metal has to lose its halogens and organic ligands before it joins the film. That can decide the outcome, so a lack of growth may be false. In rev-vdW-DF2 a deposit of another composition grows at 250 to 300 °C, which doesn't count as the film. At 250 °C the solids gain 1.7 N for each Ta. At 325 °C in rev-vdW-DF2; 450 °C in r²SCAN+rVV10; 450 °C in optB88-vdW; 500 °C in RPBE the deposit has over 1.25 N for each Ta, so it's partly or wholly a higher nitride, though within 9 at.% of TaN. The precursor's carbon has no sink in the model's main runs, so any that stays shuts the face, and limits the growth by assumption. A lack of deposition by the precursor alone, or a window's upper end, is therefore no sign that it's stable. In the other limit, if its carbon can also become graphite with no barrier, which may be too easy, the precursor alone first goes on depositing at 275 °C in rev-vdW-DF2. Only bare C atoms and chains become graphite, so any other fragments can jam the face, and delay that by over 100 K. In rev-vdW-DF2 at 375 °C more of the metal goes into Ta5N6 than into TaN. It counts as the film because the whole deposit is within 9 at.% of its composition. In rev-vdW-DF2 at 300 to 400 °C a dose converts or removes nearly all of the main solid in the one layer within reach, so with a deeper reach it might go on.", "rev-vdW-DF2": {"outcomes": {"50 to 225 °C": "no growth of TaN", "250 to 275 °C": "self-limited growth, off the film's composition", "300 °C": "self-limited growth, off the film's composition; a dose converts or removes nearly all of the main solid within reach, so the amounts may depend on that assumed depth", "325 to 650 °C": "self-limited growth; a dose converts or removes nearly all of the main solid within reach, so the amounts may depend on that assumed depth"}, "°C": [100, 150, 200, 250, 300, 350, 400], "Ta in a cycle": [0, 0, 0.011, 0.37, 2.3, 2.8, 3.2], "N in a cycle": [0, 0, 0.018, 0.62, 3.6, 3.5, 3.7], "Ta from the precursor alone, with no sink for its carbon": [0, 0, 0.017, 0.0099, 0, 0, 0], "Ta from the precursor alone, if its residues can form solids, and its carbon graphite, with no barrier": [0, 0, 0.017, 0.039, 1.2, 2.5, 5.4], "earlier_cycles_that_did_grow_where_the_last_doesn't,_if_ten_or_more": {"225 °C": 14}, "C left in broken ligands by its first dose": [5.9, 6.2, 6.6, 6.3, 7.5, 8.7, 9.9], "at_225_°C_where_the_cycles_give_no_growth": {"left_on_each_nm2": {"NH*": 6.2, "CH3C(C)CH*": 3.8, "H*": 3.8, "CH3C(CH)CH*": 0.46}}}, "r²SCAN+rVV10": {"outcomes": {"50 to 275 °C": "no growth of TaN", "300 to 325 °C": "self-limited growth, off the film's composition", "350 to 425 °C": "self-limited growth, off the film's composition; a dose converts or removes nearly all of the main solid within reach, so the amounts may depend on that assumed depth", "450 to 650 °C": "self-limited growth; a dose converts or removes nearly all of the main solid within reach, so the amounts may depend on that assumed depth"}, "°C": [100, 150, 200, 250, 300, 350, 400], "Ta in a cycle": [0, 0, 0, 0.07, 0.47, 1.7, 3.8], "N in a cycle": [0.033, 0, 0, 0.12, 0.79, 2.8, 6.0], "Ta from the precursor alone, with no sink for its carbon": [0, 0, 0, 0.029, 0.019, 0, 0], "Ta from the precursor alone, if its residues can form solids, and its carbon graphite, with no barrier": [0, 0, 0, 0.029, 0.072, 1.7, 5.1], "still_changing_in_the_last_cycle": "250 °C", "earlier_cycles_that_did_grow_where_the_last_doesn't,_if_ten_or_more": {"250 °C": 36, "275 °C": 12}, "C left in broken ligands by its first dose": [3.0, 6.5, 6.8, 6.9, 5.7, 8.5, 12], "at_275_°C_where_the_cycles_give_no_growth": {"left_on_each_nm2": {"NH*": 5.2, "H*": 4.0, "CH3C(CH)CH*": 2.5, "CH3C(C)CH*": 1.5}}}, "optB88-vdW": {"outcomes": {"50 to 175 °C": "no growth of TaN", "200 °C": "self-limited growth, off the film's composition, with solid C favoured", "225 to 250 °C": "no growth of TaN", "275 to 425 °C": "self-limited growth, off the film's composition", "450 to 650 °C": "self-limited growth; a dose converts or removes nearly all of the main solid within reach, so the amounts may depend on that assumed depth"}, "°C": [100, 150, 200, 250, 300, 350, 400], "Ta in a cycle": [0, 0, 0.26, 0.12, 2.0, 4.5, 4.8], "N in a cycle": [0, 0, 0.44, 0.19, 3.2, 7.3, 7.3], "Ta from the precursor alone, with no sink for its carbon": [0.0067, 0, 0.016, 0.024, 0, 0, 0], "Ta from the precursor alone, if its residues can form solids, and its carbon graphite, with no barrier": [0.0067, 0, 0.016, 0.15, 2.5, 12, 32], "still_changing_in_the_last_cycle": "225 °C", "earlier_cycles_that_did_grow_where_the_last_doesn't,_if_ten_or_more": {"225 °C": 38, "250 °C": 45}, "C left in broken ligands by its first dose": [4.8, 6.3, 6.9, 5.2, 9.9, 14, 14], "at_175_°C_where_the_cycles_give_no_growth": {"left_on_each_nm2": {"NH*": 6.3, "H*": 4.7, "CH2NCH*": 3.1, "NHN*": 0.67}, "most_limiting_step": "The face is still slowly filling with C, of which the doses remove less than they bring."}}, "RPBE": {"outcomes": {"50 to 75 °C": "no growth of TaN", "100 to 125 °C": "no growth of TaN, with solid TaC favoured", "150 to 325 °C": "no growth of TaN", "350 °C": "no growth of TaN; a dose converts or removes nearly all of the main solid within reach, so the amounts may depend on that assumed depth", "375 to 475 °C": "self-limited growth, off the film's composition; a dose converts or removes nearly all of the main solid within reach, so the amounts may depend on that assumed depth", "500 to 650 °C": "self-limited growth; a dose converts or removes nearly all of the main solid within reach, so the amounts may depend on that assumed depth"}, "°C": [100, 150, 200, 250, 300, 350, 400], "Ta in a cycle": [0, 0, 0, 0.0089, 0.025, 0.086, 0.23], "N in a cycle": [0, 0.02, 0, 0.015, 0.042, 0.14, 0.38], "Ta from the precursor alone, with no sink for its carbon": [0, 0, 0, 0, 0, 0, 0], "Ta from the precursor alone, if its residues can form solids, and its carbon graphite, with no barrier": [0, 0, 0, 0, 0, 0, 0], "C left in broken ligands by its first dose": [3.7, 5.9, 5.9, 2.9, 2.4, 2.4, 2.4], "at_350_°C_where_the_cycles_give_no_growth": {"left_on_each_nm2": {"N*": 3.6, "CN*": 1.2, "CH*": 0.44}, "most_limiting_step": "HCN* → HCN(g), in the dose and purge of H2. Its barrier on the bare face is 2.44 eV. Made ten times faster both ways, it raises the growth a few cycles later from 0.086 to 0.19, the most of 39 tried that pile up no residue. Over the last 20 of 200 more cycles the mean growth is 0.19 with that haste, and 0.086 without."}}, "rev-vdW-DF2, if every adsorbate crowds every other": {"50 to 200 °C": "no growth of TaN", "225 °C": "no growth of TaN, with solid C favoured", "250 °C": "no growth of TaN", "275 to 300 °C": "self-limited growth, off the film's composition, with solid C favoured", "325 °C": "self-limited growth, off the film's composition, with solid C favoured; a dose converts or removes nearly all of the main solid within reach, so the amounts may depend on that assumed depth", "350 to 375 °C": "self-limited growth, with solid C favoured; a dose converts or removes nearly all of the main solid within reach, so the amounts may depend on that assumed depth", "400 to 650 °C": "self-limited growth; a dose converts or removes nearly all of the main solid within reach, so the amounts may depend on that assumed depth"}}, "one_simulated_cycle": {"about": "Cycle 6 of rev-vdW-DF2's simulation at 375 °C, on each nm². Only the largest amounts are given.", "doses": [{"dose": "Ta((CH3)3CN)(N(CH3)2)3", "gases_given_off_less_taken_up": {"H2(g)": 21, "HCN(g)": 10, "Ta((CH3)3CN)(N(CH3)2)3(g)": -3.1, "CH3C(CH2)CH3(g)": 3.1, "N2(g)": 0.098}, "left_after_its_purge": {"N*": 3.6, "CH2CC*": 2.4, "CH*": 1.8, "H*": 0.24, "C2*": 0.067}, "change_in_solids": {"TaN(s)": 4.0, "Ta5N6(s)": -0.21}}, {"dose": "H2", "gases_given_off_less_taken_up": {"H2(g)": -15, "CH4(g)": 8.0, "NH3(g)": 0.83, "C2H4(g)": 0.096, "N2(g)": 0.01}, "left_after_its_purge": {"N*": 3.6, "CH*": 0.93, "H*": 0.22}, "change_in_solids": {"TaN(s)": 4.0, "Ta5N6(s)": -0.75, "Ta4N5(s)": -0.054}}, {"dose": "NH3", "gases_given_off_less_taken_up": {"H2(g)": 2000, "NH3(g)": -1300, "N2(g)": 670}, "left_after_its_purge": {"N*": 3.6, "CN*": 0.94, "H*": 0.22}, "change_in_solids": {"TaN(s)": -7.8, "Ta5N6(s)": 1.5, "Ta4N5(s)": 0.073, "Ta3N5(s)": 0.032}}]}, "simulated_window_up_to_400_°C": {"rev-vdW-DF2": "325 to 400 °C", "r²SCAN+rVV10": "none", "optB88-vdW": "none", "RPBE": "none", "agreement": "The functionals disagree on whether there is one.", "rev-vdW-DF2, if every adsorbate crowds every other": "400 °C", "rev-vdW-DF2, if the steps whose tops weren't found have no barrier": "325 to 400 °C", "what the precursor's own deposition leaves of each window if its carbon can also become graphite with no barrier": {"rev-vdW-DF2": "none"}, "caveat": "Within rev-vdW-DF2's window, a long dose of the precursor by itself favours solid C. It might go on decomposing on that solid, which the model can't show, so a real window may end far lower.", "solids_within_a_cycle": "At 375 °C rev-vdW-DF2 favours solid C after Ta((CH3)3CN)(N(CH3)2)3, by 1.43 eV an atom. The model keeps such atoms on top, for another dose to remove, so a real film may be less pure, or that solid.", "self-limited growth, without the window's other conditions": {"rev-vdW-DF2": "250 to 400 °C", "r²SCAN+rVV10": "300 to 400 °C", "optB88-vdW": "200 and 275 to 400 °C", "RPBE": "375 to 400 °C"}}}